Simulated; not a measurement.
{"formula": "Ca2Ni3PdSb4", "space_group": "P-4m2", "property": "Mössbauer parameters", "of": {"nucleus": "121Sb"}, "method": {"name": "r²SCAN", "program": "dft", "known_error": "In our tests its isomer shifts missed 16 measured ones by 0.5 mm/s on average, and its quadrupole couplings missed 83 measured ones of various elements, three of them Sb's, by 10% in the median."}, "notes": ["The parameters are for atoms at rest. Velocities are for the γ ray of 37.13 keV. The coupling is eQVzz, for the ground level's tabulated quadrupole moment Q of −543 mb (Stone, IAEA, INDC(NDS)-0833, 2021). A site's number counts its element's sites in the structure's order.", "The isomer shift is against InSb, from the density at the nucleus by a straight line that is fitted to the measured shifts of 16 sites. In our tests that line put InSb itself at +0.47 mm/s, and not at zero. How well it ranks similar crystals hasn't been tested.", "Spin–orbit coupling is left out, which can move the gradients at and beside Sb. In our tests it moved some heavy elements' by next to nothing, and Bi's in Bi₂Se₃ by over half."], "values": {"sites": {"Sb1": {"isomer_shift_mm_per_s": 0.04, "quadrupole_coupling_mm_per_s": 7.7, "Vzz_1e21_V_per_m2": -17.6, "asymmetry": 0, "Vzz_axis": "along c"}, "Sb2": {"isomer_shift_mm_per_s": -0.01, "quadrupole_coupling_mm_per_s": 8.05, "Vzz_1e21_V_per_m2": -18.4, "asymmetry": 0, "Vzz_axis": "along c"}, "Sb3": {"isomer_shift_mm_per_s": 1.82, "quadrupole_coupling_mm_per_s": -0.93, "Vzz_1e21_V_per_m2": 2.12, "asymmetry": 0.53, "Vzz_axis": "at right angles to c"}}, "mean_isomer_shift_mm_per_s": 0.92}, "structure": {"cell": {"a": 4.464, "c": 10.219}, "sites": [["Ca", "2g", 0, 0.5, 0.2417], ["Ni", "1a", 0, 0, 0], ["Ni", "2g", 0, 0.5, 0.6212], ["Pd", "1b", 0.5, 0.5, 0], ["Sb", "1c", 0.5, 0.5, 0.5], ["Sb", "1d", 0, 0, 0.5], ["Sb", "2g", 0, 0.5, 0.8639]], "relaxed_in": "r²SCAN", "starting_structure": "a calculated one from the Alexandria database"}, "ground_state": {"method": "r²SCAN", "program": "dft", "energy_above_hull_meV_per_atom": 36, "magnetic_order": "none"}, "notes_on_the_results": {"notes": ["By Löwdin's projections, Sb1's valence shell holds 1.67 s and 3.58 p electrons, of which the p orbital along the axis of Vzz holds 1.37 electrons, and the two across it 1.11 each on average; Sb2's valence shell holds 1.67 s and 3.57 p electrons, of which the p orbital along the axis of Vzz holds 1.37 electrons, and the two across it 1.10 each on average; Sb3's valence shell holds 1.58 s and 3.81 p electrons, of which the p orbital along the axis of Vzz holds 1.27 electrons, and the two across it 1.27 each on average. These counts move charge from anions to cations, so they compare only between sites with like neighbours, and to about 0.03 electron. In our tests such counts followed large changes of a gradient, but not always those of about 10%. In a few test crystals an s electron was worth about −19 mm/s of shift, and a p electron +1."]}, "run_times": {"this_property": ["r²SCAN single point with electric field gradients, 2 runs (10 atoms): 23 s (968 k-points) and 43 s (1,960 k-points) on 16 vCPUs (AMD EPYC).", "r²SCAN single point (10 atoms, 432 k-points): 64 s on 4 vCPUs (AMD EPYC).", "Together these used 22 vCPU-minutes."]}}